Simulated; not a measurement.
{"formula": "PrNi2Bi2", "space_group": "P4/nmm", "property": "optical response and colour of a metal", "method": {"name": "r²SCAN", "program": "our DFT code", "known_error": "In our tests on 21 metals, its reflectance near 633 nm missed the measured one by 4 percentage points in the median, but by 19 to 28 in copper, TiN and AuAl₂, and in an earlier test by 38 in VN."}, "notes": ["The spectrum is that of independent particles, without local fields or spin–orbit coupling. The free electrons' damping isn't calculated, but taken as 0.1 eV. The transitions between bands are smeared by 0.1 eV, and their lifetimes, which would smooth peaks and dips, are left out.", "A reflectance is a flat surface's at normal incidence, and the colour is that of its mirror reflection in daylight. They and ε are means over polarisations. The film is free-standing and has that mean ε, and the sunlight is AM1.5G. The sphere is far smaller than the wavelength, and a value for a range is a mean over photon energy. The dip is the lowest clear local minimum from 390 to 750 nm, and its place is only rough.", "The 4f electrons of Pr are held in the core, so every transition from or to them is missing.", "The lowest plasmon is taken as the first energy at which ε₁ rises through zero with an ε₂ under 2, or under 5 if that zero is sharp. The strongest peak of energy loss can lie far higher. Over 8 eV ε₁ often grazes zero, so the plasmon can be many eV wide, and another zero could have counted. Its energy hasn't been tested against measurement.", "The remaining notes are on the crystal's structure and ground state.", "Pr is calculated as trivalent, with its 4f electrons held in the core, so their moment and levels are left out. Its PAW file is pslibrary's, regenerated with an added f projector that was set by agreement with VASP.", "The ground state's values with spin–orbit coupling are our DFT code's without it, plus the changes that VASP finds in r²SCAN, since our DFT code can't add it with our PAW files that hold 4f electrons in the core."], "caution": "The crystal's structure or ground state is in some doubt; see the notes after the results.", "values": {"unscreened_plasma_energy_of_free_electrons_eV": 3.76, "least_unscreened_plasma_energy_over_polarisations_eV": 3.15, "polarisation_of_plasmon_and_onset": "across c", "lowest_plasmon_eV": 13.83, "interband_onset_eV": null, "reflectance_percent": {"450 nm": 42, "550 nm": 52, "633 nm": 54, "650 nm": 55}, "permittivity_at_633_nm": {"ε1": -1.3, "ε2": 19}, "dip_in_reflectance": {"wavelength_nm": 430, "reflectance_percent": 41}, "interband_ε2": {"0.5 eV": 77, "0.75 eV": 45, "1 eV": 32, "1.25 eV": 19, "1.5 eV": 20, "2 eV": 18, "3 eV": 13, "5 eV": 12}, "plasmonic_quality_−ε1/ε2_at_633_nm": 0.07, "colour_CIELAB": {"L*": 77, "a*": 0, "b*": 10, "C*": 10}, "sunlight_absorbed_by_an_opaque_piece_percent": 44, "daylight_through_a_10_nm_film_percent": 28, "width_of_hyperbolic_range_eV": 0.0, "absorption_of_a_small_sphere_in_water_um2_per_um3": {"400 to 700 nm": 17, "700 to 1350 nm": 6.4}, "mean_interband_ε2_from_800_to_2500_nm": 34}, "structure": {"origin_choice": 2, "cell": {"a": 4.634, "c": 10.125}, "sites": [["Pr", "2c", 0.25, 0.25, 0.2317], ["Ni", "2a", 0.75, 0.25, 0], ["Ni", "2c", 0.25, 0.25, 0.6235], ["Bi", "2b", 0.75, 0.25, 0.5], ["Bi", "2c", 0.25, 0.25, 0.8755]], "relaxed_in": "r²SCAN", "starting_structure": "a calculated one from the Materials Project"}, "ground_state": {"method": "r²SCAN", "program": "our DFT code", "energy_above_hull_meV_per_atom": 117, "magnetic_order_without_4f_moments": "none"}, "notes_on_the_results": {"notes": ["The free electrons' plasma energy is 3.76 eV (4.0 across c and 3.2 along c). The plasmon is given for light polarised across c, where the crystal conducts best. That polarisation's ε₁ first rises through zero at 2.51 eV, but with an ε₂ of 12 that is too damped to count as a plasmon. The lowest zero that is sharp, or has little loss, is the plasmon at 13.83 eV.", "Up to 8 eV, the mean ε₂ of the transitions between bands has local peaks of 17 at 3.2 eV and 12 at 4.8 eV. For light polarised across c, the ε₂ of the transitions between bands is already over 1 at 0.3 eV, the lowest energy that is looked at, so no onset is given. A clear window, in which it stays under 1 just above the plasmon, is looked for only where the plasmon lies under 5 eV.", "At 633 nm, by axis, ε is −3.7 + 19i across c and 3.7 + 19i along c. Depending on the polarisation, it reflects 57% across c and 50% along c, a contrast of 7 points.", "The absorption of a small sphere of it in water has no strong, clear peak between 0.5 and 5 eV, but rises to 44 μm² per μm³ by 5 eV. The sphere's plasmon needs ε₁ near −3.5 and a small ε₂.", "From 1.31 eV to 2.31 eV, ε₁ is negative for one polarisation and positive for another, and that is the widest of several such stretches. But to count as hyperbolic it has to be larger in size than ε₂ in both, and no such range is 0.05 eV wide. Within that stretch it comes nearest at 1.95 eV, where ε is −3.8 + 19i across c and 3.8 + 19i along c.", "The remaining notes are on the crystal's structure and ground state.", "Learned potentials relaxed some other structures of this formula and put them higher, and DFT didn't calculate them, so one may still be lower."]}, "run_times": {"this_property": ["Our DFT code, r²SCAN single point with independent-particle optics (10 atoms, 294 k-points, 92 empty bands): 23 min on 4 vCPUs (AMD EPYC)."]}}